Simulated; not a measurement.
{"formula": "PdSnGe", "space_group": "F-43m", "property": "relaxed structure and formation energy", "method": {"name": "r²SCAN", "program": "dft", "known_error": "On alloys and other crystals with few anions or none in our tests, it missed measured formation enthalpies by 0.05 eV per atom and volumes by 1.5% on average. Its competing phases and elements may have used any of our builds. Put on one zero, their energies agreed within 0.13 meV per atom in nine of ten, but about one magnetic run in fifty ended in another state."}, "notes": ["A learned potential took the relaxation's first steps, and DFT finished it. No distortion of lower symmetry was looked for, except any that an order of spins or orbitals brings, so the crystal may be unstable against one.", "The values with spin–orbit coupling rest on a further run, with no atom moved. All the others leave it out.", "The hull is built from a list of measured and predicted phases of these elements, in the same method. Most of those were relaxed by a learned potential and then loosely by DFT, which in a few left the potential's cell as it was.", "In our tests the cohesive energies of 22 transition metals missed by 0.4 eV per atom on average, and a compound carries its elements' errors in proportion.", "The states at the Fermi level are averaged over about 0.1 eV.", "The formation energy is relative to fcc Pd (ferromagnetic in r²SCAN, unlike the real metal; the moments lower that metal by about 10 meV per Pd atom), grey Sn and diamond Ge.", "Our list of phases has no other structure of this formula, so none was compared.", "r²SCAN puts grey tin, the reference for Sn, about 0.1 eV per atom too far below white tin, the metal (against the real difference in Mehl et al., arXiv:2010.07168). So a metal's formation energy can be about 0.1 eV too high for each Sn atom, as our fit to measured intermetallics also finds, with a wide scatter. That changes its energy above the hull only where elemental Sn is a competing phase."], "structure": {"cell": {"a": 6.26}, "sites": [["Pd", "4a", 0, 0, 0], ["Sn", "4c", 0.25, 0.25, 0.25], ["Ge", "4d", 0.75, 0.75, 0.75]], "relaxed_in": "r²SCAN", "before_relaxation": {"source": "a calculated one from the Alexandria database", "space_group": "F-43m", "cell": {"a": 6.326}, "sites": [["Pd", "4a", 0, 0, 0], ["Sn", "4c", 0.25, 0.25, 0.25], ["Ge", "4d", 0.75, 0.75, 0.75]]}}, "values": {"formation_energy_eV_per_atom": -0.212, "energy_above_hull_meV_per_atom": 124, "cohesive_energy_eV_per_atom": 3.96, "band_gap_eV": 0.0, "states_at_fermi_level_per_eV_per_atom": 0.34, "unenhanced_sommerfeld_coefficient_mJ_per_K2_per_mol_of_atoms": 0.81, "density_g_per_cm3": 8.06, "volume_Å3_per_atom": 20.44, "magnetic_order": "none", "formation_energy_with_spin_orbit_eV_per_atom": -0.208, "band_gap_with_spin_orbit_eV": 0.0, "states_at_fermi_level_with_spin_orbit_per_eV_per_atom": 0.35, "dimensions_of_bonding": 3, "is_polar": false, "nearest_neighbours_Å": {"Pd–Ge": 2.71, "Pd–Sn": 2.71}, "neighbours": {"Pd": "4 Sn at 2.71 Å and 4 Ge at 2.71 Å", "Sn": "4 Pd at 2.71 Å and 6 Ge at 3.13 Å", "Ge": "4 Pd at 2.71 Å and 6 Sn at 3.13 Å"}, "lowest_mixture_of_other_formulas": [{"formula": "PdSn", "space_group": "Pnma", "share_of_atoms": 0.667, "formation_energy_eV_per_atom": -0.503, "structure_is_from": "the Materials Project"}, {"formula": "Ge", "share_of_atoms": 0.333}], "energy_above_that_mixture_meV_per_atom": 124}, "notes_on_the_results": {"notes": ["No lower state came from starting with parallel spins."]}, "run_times": {"relaxation_and_ground_state": ["The learned potential PET-MAD, first guess at the structure, which DFT may not use (3 atoms): 12 s on 4 vCPUs (AMD EPYC).", "r²SCAN single point, 4 runs (3 atoms): from 5 s (5×5×5 k-mesh, spin-polarised) to 6 s (8×8×8 k-mesh, spin-polarised, light settings) on 4 vCPUs (AMD EPYC), summing to 22 s.", "r²SCAN relaxation, 2 runs (3 atoms, 4 steps): 7 s (9×9×9 k-mesh) and 13 s (15×15×15 k-mesh) on 4 vCPUs (AMD EPYC).", "r²SCAN single point with band energies (3 atoms, 9×9×9 k-mesh, bands at 132 k-points): 10 s on 4 vCPUs (AMD EPYC).", "r²SCAN single point with density of states (3 atoms, 13×13×13 k-mesh): 8 s on 4 vCPUs (AMD EPYC).", "r²SCAN+SOC single point with density of states (3 atoms, 13×13×13 k-mesh): 13 s on 16 vCPUs (AMD EPYC).", "Together these used 8.3 vCPU-minutes."]}}